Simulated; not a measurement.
{"material": "amorphous SiO₂/largely crystalline HfO₂ with an oxide layer of 75% Be and 25% Ge", "family": "dipole layers between amorphous silica and largely crystalline hafnia", "design": {"dopant": "Be", "codopant": "Ge", "share": 25}, "added_cations_1e14_per_cm2": {"Be": 5.44, "Ge": 1.81}, "method": "Learned potentials made this structure. NEP89 quenched the two films, and PET-MAD relaxed them, and then, with every mass set to 25 u, melted the middle of the stack at 5000 K, held it at 3200 K for 4.5 ps, cooled it to 1400 K in 9 ps and then to 100 K, and relaxed it. r²SCAN at 500 eV (PAW, Γ point, dipole correction) then relaxed it for up to 12 steps, towards 0.12 eV/Å. Atoms tagged 0 stayed where the potentials put them, and those tagged 2 moved as one body. The undoped stacks' and crystalline oxides' values were calculated beforehand in the DFT code, with the same PAW files. A threshold shift is the vacuum step of a blank, which is the same stack with a layer of HfO₂, less this stack's.", "check_against_measurements": "This method missed its check: for six elements, differences between mean shifts were 0.32 V off, where 0.25 was allowed and predicting no change gives 0.44. That supports a large change's direction, and not its size. The other quantities are unchecked. No measured shift was compared for Be. No measured shift was compared for Ge.", "limits": "There is no silicon channel, gate metal or fixed charge, and the layer was put at the interface by hand. The potentials have no explicit long-range electrostatics. PET-MAD's energies favour large dipoles more than r²SCAN's do, so it probably exaggerates differences between layers. The slab's free faces can set its gap. The melt's height is fixed by an assumed volume for each oxide, which the added thickness mostly repeats.", "note": "This is one small glass. Its step scatters from glass to glass by 0.6 to 1.2 V, depending on the layer, so only the mean of many is a prediction. A state's shares are as the DFT code divides it among the atoms, and another division would give other shares.", "zero_of_the_shifts": "The blank only adds HfO₂ to HfO₂, which should shift nothing, yet its vacuum step lies 0.26 ± 0.05 V from that of the stack with no layer, for an unknown cause. So the zero of these shifts is unsure by about that much, and those from the blank were mostly more negative than the measured ones.", "threshold_shift_of_all_cells_V": {"mean": 0.095, "standard_error": 0.079, "cells": 124, "mean_from_the_stack_with_no_layer": 0.355}, "r2SCAN": {"vacuum_step_hafnia_less_silica_eV": -3.857, "slab_gap_eV": 0.714, "highest_filled_state_shares": {"Si": 0.07, "O": 0.92, "Hf": 0.0, "Be": 0.01, "Ge": 0.0}, "lowest_empty_state_shares": {"Si": 0.0, "O": 0.4, "Hf": 0.6, "Be": 0.0, "Ge": 0.0}, "threshold_shift_V": 2.591, "largest_force_left_eV_per_angstrom": 0.074, "dopants": {"Be": {"effective_coordination_number": 3.06, "oxygen_bond_angstrom": 1.587, "share_of_its_oxygens_on_Si": 0.56, "share_of_its_oxygens_on_Hf": 0.56}, "Ge": {"effective_coordination_number": 3.89, "oxygen_bond_angstrom": 1.756, "share_of_its_oxygens_on_Si": 0.38, "share_of_its_oxygens_on_Hf": 0.62}}, "Si_O_Si_bridges": 39, "oxygens_on_one_Si": 17, "O_O_bonds": 0}, "structure_from_the_learned_potentials": {"cell_angstrom": [10.5, 10.5, 28.0], "elements": "Si O Si O O O O O O Si O O Si O O O Si O O O Si O O O Si O O O O O Si O Si Si Si Si Si Si O O O O O Si Si O O O Si O O Si O Si Si O O Si O Si O O O O Si O O O O O Si O O O O Hf O O O O Hf O O Hf O Hf Hf O O O O O Hf O Hf O Hf O Hf Hf Hf O Hf O Hf O Hf O Hf O O Hf O O Hf O Hf O O O O O O Hf Hf Hf Hf O O O O Hf O O O O O O O O O Hf O O O Be O O O O O O Be Be Ge O O O Be Be Ge Be", "tags": "110101100111101110000000111110101111000111001001001010011001101110010001122221121222121211112112111212122211222112112211121112211222222211112212111111111111111111", "positions_angstrom": [[3.004, 3.746, 15.485], [8.171, 10.336, 12.044], [9.562, 9.841, 6.536], [0.258, 8.291, 11.889], [8.583, 8.67, 5.928], [7.452, 3.949, 14.647], [4.839, 1.416, 11.649], [3.155, 3.699, 8.091], [9.185, 4.072, 5.831], [3.453, 5.508, 11.573], [3.754, 10.278, 10.005], [1.076, 10.457, 10.518], [9.278, 7.183, 8.752], [2.905, 9.26, 7.824], [4.754, 7.989, 9.18], [5.572, 3.395, 9.903], [3.437, 8.863, 9.255], [1.441, 1.63, 7.526], [7.373, 2.01, 6.01], [2.531, 6.176, 7.541], [7.741, 3.559, 6.462], [5.068, 5.57, 7.82], [2.299, 7.861, 5.6], [6.284, 1.317, 8.282], [4.319, 10.39, 11.492], [1.492, 2.618, 9.874], [10.024, 8.492, 9.446], [8.052, 5.032, 12.158], [5.379, 9.158, 11.647], [8.574, 0.166, 7.553], [7.638, 9.32, 13.203], [7.752, 3.458, 8.118], [5.822, 7.595, 11.793], [6.784, 2.588, 9.142], [5.044, 3.006, 11.422], [8.43, 1.375, 11.55], [7.122, 0.737, 7.026], [2.515, 6.272, 5.923], [0.587, 4.054, 7.546], [1.203, 1.69, 12.542], [8.368, 2.351, 12.847], [3.38, 5.626, 9.95], [2.121, 0.061, 5.622], [1.067, 1.28, 5.958], [7.561, 3.764, 12.952], [4.037, 5.784, 5.446], [10.129, 0.573, 5.623], [2.173, 8.178, 10.068], [3.575, 5.255, 8.375], [0.416, 9.106, 7.048], [9.782, 1.668, 10.783], [7.108, 8.424, 6.627], [2.048, 5.098, 15.308], [5.492, 5.781, 6.26], [1.964, 9.177, 6.497], [8.968, 6.188, 9.94], [6.639, 6.932, 10.546], [1.657, 3.068, 8.263], [7.347, 8.009, 8.186], [0.868, 1.518, 10.925], [9.679, 6.619, 7.378], [6.373, 9.893, 6.467], [4.636, 6.548, 12.148], [2.181, 5.778, 12.511], [0.752, 8.874, 10.423], [0.985, 2.749, 5.248], [1.237, 5.369, 5.375], [7.385, 1.876, 10.462], [6.233, 7.219, 5.994], [6.572, 4.59, 5.934], [0.334, 4.105, 5.946], [6.488, 10.02, 14.088], [4.571, 4.034, 15.361], [2.382, 8.263, 20.931], [0.619, 3.33, 22.746], [4.131, 7.15, 21.218], [5.877, 5.743, 20.732], [7.728, 10.074, 18.91], [1.117, 5.136, 17.999], [7.635, 0.523, 22.683], [9.369, 1.796, 18.438], [4.127, 3.334, 22.744], [0.626, 0.521, 22.689], [4.125, 1.899, 21.22], [10.304, 3.776, 14.326], [0.631, 7.147, 21.224], [0.686, 6.372, 16.531], [7.623, 3.333, 22.742], [2.742, 3.009, 16.992], [0.677, 7.966, 19.153], [4.419, 7.276, 19.089], [3.228, 10.173, 12.669], [9.374, 4.482, 22.319], [8.079, 0.382, 15.974], [5.768, 3.124, 18.479], [2.37, 0.486, 20.734], [9.342, 8.794, 18.73], [7.099, 7.837, 12.83], [9.9, 10.215, 15.763], [2.373, 4.482, 22.319], [3.481, 0.976, 17.428], [5.875, 3.014, 20.924], [7.411, 6.586, 16.956], [4.124, 5.774, 22.686], [0.621, 1.896, 21.217], [4.137, 8.582, 22.746], [6.185, 10.431, 15.96], [7.643, 7.472, 19.016], [5.876, 4.484, 22.313], [7.631, 8.582, 22.744], [5.882, 8.266, 20.923], [6.097, 9.032, 18.924], [9.069, 8.992, 14.097], [9.374, 5.742, 20.738], [2.574, 8.535, 18.485], [10.004, 0.009, 17.78], [9.384, 9.735, 22.315], [9.385, 8.264, 20.931], [4.399, 9.841, 18.286], [3.865, 0.37, 15.512], [7.535, 2.355, 19.119], [0.636, 8.579, 22.752], [2.0, 10.243, 17.685], [2.324, 0.539, 14.13], [2.296, 3.857, 18.851], [7.626, 1.898, 21.213], [5.884, 9.732, 22.314], [5.62, 1.659, 17.08], [9.548, 7.986, 16.884], [5.878, 0.49, 20.732], [7.622, 5.775, 22.691], [7.631, 7.149, 21.218], [4.128, 0.523, 22.688], [2.372, 3.01, 20.934], [9.38, 0.489, 20.728], [2.367, 5.738, 20.736], [6.325, 6.123, 15.5], [9.152, 2.837, 16.843], [4.026, 2.083, 19.111], [0.678, 2.394, 19.094], [0.625, 5.771, 22.696], [2.382, 9.732, 22.32], [6.434, 5.128, 18.074], [9.373, 3.017, 20.926], [0.383, 1.204, 14.971], [5.194, 5.761, 19.045], [2.185, 7.555, 16.883], [2.391, 2.638, 14.46], [0.436, 6.705, 14.37], [6.442, 8.621, 16.908], [6.027, 3.466, 12.62], [3.76, 3.91, 11.753], [0.694, 2.527, 14.001], [5.889, 4.734, 15.116], [0.176, 8.228, 13.57], [4.2, 4.544, 18.925], [9.101, 5.503, 16.337], [1.099, 9.349, 14.566], [1.572, 5.675, 13.859], [6.196, 7.582, 9.167], [9.062, 3.931, 15.494], [7.924, 5.986, 10.955]]}, "structure_after_r2SCAN": {"cell_angstrom": [10.5, 10.5, 28.0], "elements": "Si O Si O O O O O O Si O O Si O O O Si O O O Si O O O Si O O O O O Si O Si Si Si Si Si Si O O O O O Si Si O O O Si O O Si O Si Si O O Si O Si O O O O Si O O O O O Si O O O O Hf O O O O Hf O O Hf O Hf Hf O O O O O Hf O Hf O Hf O Hf Hf Hf O Hf O Hf O Hf O Hf O O Hf O O Hf O Hf O O O O O O Hf Hf Hf Hf O O O O Hf O O O O O O O O O Hf O O O Be O O O O O O Be Be Ge O O O Be Be Ge Be", "tags": "110101100111101110000000111110101111000111001001001010011001101110010001122221121222121211112112111212122211222112112211121112211222222211112212111111111111111111", "positions_angstrom": [[3.24, 4.209, 15.275], [8.255, 10.405, 11.923], [9.562, 9.841, 6.536], [0.218, 8.409, 11.81], [8.583, 8.67, 5.928], [7.704, 4.238, 14.551], [4.843, 1.466, 11.671], [3.155, 3.699, 8.091], [9.185, 4.072, 5.831], [3.461, 5.574, 11.562], [3.775, 10.326, 9.986], [1.078, 10.522, 10.475], [9.338, 7.165, 8.684], [2.905, 9.26, 7.824], [4.772, 8.021, 9.197], [5.605, 3.406, 9.928], [3.46, 8.894, 9.247], [1.441, 1.63, 7.526], [7.373, 2.01, 6.01], [2.531, 6.176, 7.541], [7.741, 3.559, 6.462], [5.068, 5.57, 7.82], [2.299, 7.861, 5.6], [6.284, 1.317, 8.282], [4.365, 10.429, 11.458], [1.564, 2.682, 9.856], [10.05, 8.517, 9.378], [8.044, 5.03, 12.025], [5.445, 9.22, 11.604], [8.574, 0.166, 7.553], [7.709, 9.415, 13.086], [7.752, 3.458, 8.118], [5.856, 7.646, 11.748], [6.791, 2.598, 9.126], [5.094, 3.057, 11.449], [8.513, 1.464, 11.526], [7.122, 0.737, 7.026], [2.515, 6.272, 5.923], [0.587, 4.054, 7.546], [1.5, 1.866, 12.429], [8.436, 2.392, 12.874], [3.41, 5.653, 9.944], [2.121, 0.061, 5.622], [1.067, 1.28, 5.958], [7.626, 3.808, 12.901], [4.037, 5.784, 5.446], [10.129, 0.573, 5.623], [2.2, 8.236, 10.086], [3.575, 5.255, 8.375], [0.416, 9.106, 7.048], [9.904, 1.821, 10.888], [7.108, 8.424, 6.627], [2.184, 5.474, 15.207], [5.492, 5.781, 6.26], [1.964, 9.177, 6.497], [9.018, 6.224, 9.91], [6.636, 6.924, 10.518], [1.657, 3.068, 8.263], [7.347, 8.009, 8.186], [0.977, 1.586, 10.878], [9.71, 6.617, 7.315], [6.373, 9.893, 6.467], [4.64, 6.639, 12.153], [2.143, 5.794, 12.438], [0.761, 8.932, 10.34], [0.985, 2.749, 5.248], [1.237, 5.369, 5.375], [7.481, 1.955, 10.437], [6.233, 7.219, 5.994], [6.572, 4.59, 5.934], [0.334, 4.105, 5.946], [6.574, 10.167, 13.95], [4.787, 4.592, 15.151], [2.752, 8.916, 20.72], [0.989, 3.982, 22.536], [4.501, 7.802, 21.007], [6.247, 6.396, 20.522], [8.107, 10.625, 18.72], [1.452, 5.703, 17.897], [8.005, 1.176, 22.472], [9.727, 2.278, 18.214], [4.497, 3.986, 22.534], [0.996, 1.174, 22.478], [4.495, 2.551, 21.009], [10.644, 4.264, 14.028], [1.001, 7.799, 21.014], [1.017, 6.853, 16.36], [7.993, 3.985, 22.532], [3.055, 3.526, 16.815], [1.048, 8.543, 18.941], [4.796, 7.864, 18.88], [3.296, 10.194, 12.661], [9.743, 5.135, 22.109], [8.211, 0.929, 15.643], [6.127, 3.681, 18.258], [2.739, 1.139, 20.524], [9.699, 9.304, 18.492], [7.177, 7.926, 12.75], [10.0, 10.718, 15.467], [2.743, 5.134, 22.109], [3.82, 1.55, 17.23], [6.245, 3.667, 20.714], [7.788, 7.087, 16.74], [4.494, 6.426, 22.475], [0.991, 2.549, 21.007], [4.507, 9.234, 22.536], [6.342, 10.878, 15.715], [7.998, 8.03, 18.834], [6.246, 5.136, 22.103], [8.001, 9.235, 22.533], [6.252, 8.919, 20.712], [6.471, 9.581, 18.681], [9.131, 9.218, 14.028], [9.744, 6.395, 20.528], [2.94, 9.077, 18.229], [10.29, 0.485, 17.457], [9.754, 10.387, 22.105], [9.754, 8.917, 20.72], [4.798, 10.398, 17.99], [4.155, 0.85, 15.333], [7.915, 2.934, 18.89], [1.006, 9.232, 22.541], [2.351, 10.809, 17.552], [2.517, 0.851, 13.976], [2.656, 4.408, 18.641], [7.996, 2.551, 21.003], [6.254, 10.384, 22.104], [5.914, 2.236, 16.869], [9.8, 8.379, 16.719], [6.248, 1.142, 20.522], [7.992, 6.428, 22.481], [8.001, 7.802, 21.008], [4.498, 1.176, 22.477], [2.742, 3.663, 20.724], [9.75, 1.142, 20.517], [2.737, 6.391, 20.526], [6.714, 6.555, 15.307], [9.584, 3.245, 16.568], [4.389, 2.656, 18.918], [1.019, 2.93, 18.887], [0.995, 6.424, 22.486], [2.752, 10.385, 22.109], [6.781, 5.684, 17.9], [9.743, 3.669, 20.715], [0.599, 1.656, 14.78], [5.547, 6.329, 18.843], [2.502, 8.094, 16.65], [2.63, 3.042, 14.311], [0.534, 7.014, 14.281], [6.798, 9.111, 16.708], [6.091, 3.423, 12.683], [3.852, 4.0, 11.8], [1.016, 2.918, 13.829], [6.148, 5.216, 14.938], [0.254, 8.514, 13.476], [4.546, 5.123, 18.73], [9.416, 5.89, 16.17], [1.15, 9.731, 14.397], [1.356, 5.692, 13.716], [6.204, 7.579, 9.137], [9.378, 4.376, 15.249], [7.932, 6.007, 10.853]]}, "run_times": ["melt and quench of 2 cells with the learned potential PET-MAD, 64 runs (162 atoms): 2,275 to 5,627 s each on 4 vCPUs (AMD EPYC, Intel Xeon).", "r²SCAN relaxation, 128 runs (162 atoms): 109 to 960 s each on 16 vCPUs (AMD EPYC, Intel Xeon).", "HSE06 single point, 4 runs (162 atoms): 334 to 816 s each on 16 vCPUs (AMD EPYC, Intel Xeon)."]}